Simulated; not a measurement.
{"formula": "Ag2PbAuCl8", "space_group": "P2/m", "property": "relaxed structure and formation energy", "method": {"name": "r²SCAN+rVV10", "program": "dft", "known_error": "On compounds with a large volume per atom in our tests, it missed measured formation enthalpies by 0.06 eV per atom and volumes by 1.7% on average. Its competing phases and elements may have used any of our builds. Put on one zero, their energies agreed within 0.13 meV per atom in nine of ten, but about one magnetic run in fifty ended in another state."}, "notes": ["A learned potential took the relaxation's first steps, and DFT finished it. No distortion of lower symmetry was looked for, except any that an order of spins or orbitals brings, so the crystal may be unstable against one.", "The hull is built from a list of measured and predicted phases of these elements, in the same method. Most of those were relaxed by a learned potential and then loosely by DFT, which in a few left the potential's cell as it was.", "In our tests the cohesive energies of 22 transition metals missed by 0.4 eV per atom on average, and a compound carries its elements' errors in proportion.", "Without spin–orbit coupling, which lowers free atoms of Tl, Pb, Bi and Po, the cohesive energy is too high.", "The states at the Fermi level are averaged over about 0.1 eV.", "A label such as Cl1 counts that element's sites, in the structure's order.", "The formation energy is relative to fcc Ag, fcc Pb, fcc Au and Cl₂ molecules.", "Our list of phases has no other structure of this formula, so none was compared.", "Without a U, r²SCAN+rVV10 can turn an insulating oxide or halide with moments into a metal.", "r²SCAN+rVV10 can give a metal moments that are too large, or that the real one lacks, and can choose the wrong order."], "caution": "Some of these results are doubtful; see the notes after them.", "structure": {"cell": {"a": 6.007, "b": 7.787, "c": 6.753, "beta": 89.84}, "sites": [["Ag", "2i", 0, 0.2589, 0], ["Pb", "1g", 0.5, 0, 0.5], ["Au", "1h", 0.5, 0.5, 0.5], ["Cl", "2m", 0.2062, 0, 0.1591], ["Cl", "2n", 0.2322, 0.5, 0.1378], ["Cl", "4o", 0.2623, 0.2945, 0.6415]], "relaxed_in": "r²SCAN+rVV10", "before_relaxation": {"source": "a calculated one from the Alexandria database", "space_group": "P2/m", "cell": {"a": 6.401, "b": 7.852, "c": 7.126, "beta": 93.7}, "sites": [["Ag", "2i", 0, 0.2569, 0], ["Pb", "1g", 0.5, 0, 0.5], ["Au", "1h", 0.5, 0.5, 0.5], ["Cl", "2m", 0.1948, 0, 0.1642], ["Cl", "2n", 0.2137, 0.5, 0.1431], ["Cl", "4o", 0.2866, 0.2946, 0.6374]]}}, "values": {"formation_energy_eV_per_atom": -0.711, "energy_above_hull_meV_per_atom": 86, "cohesive_energy_eV_per_atom": 2.69, "band_gap_eV": 0.0, "states_at_fermi_level_per_eV_per_atom": 0.33, "unenhanced_sommerfeld_coefficient_mJ_per_K2_per_mol_of_atoms": 0.79, "density_g_per_cm3": 4.75, "volume_Å3_per_atom": 26.32, "magnetic_order": "ferromagnetic", "kind_of_order_is_decided_in_this_method": false, "net_moment_μB_per_formula_unit": 1.08, "formation_energy_with_spin_orbit_eV_per_atom": -0.69, "band_gap_with_spin_orbit_eV": 0.0, "states_at_fermi_level_with_spin_orbit_per_eV_per_atom": 0.32, "dimensions_of_bonding": 3, "is_polar": false, "nearest_neighbours_Å": {"Au–Cl": 2.35, "Ag–Cl": 2.52, "Pb–Cl": 2.86}, "neighbours": {"Ag": "6 Cl (2 at 2.52, 2 at 2.60 and 2 at 2.90 Å) [AgCl₆ octahedron, uneven bonds, angles 78 to 99°]", "Pb": "6 Cl (4 at 2.86 and 2 at 2.90 Å) [PbCl₆ octahedron, angles 74 to 106°]", "Au": "6 Cl (4 at 2.35 and 2 at 2.93 Å) [AuCl₄ square, angles 86 to 94°]", "Cl1": "2 Ag at 2.60 Å (102° apart) and 1 Pb at 2.90 Å", "Cl2": "2 Ag at 2.52 Å (96° apart) and 1 Au at 2.93 Å", "Cl3": "1 Au at 2.35 Å, 1 Pb at 2.86 Å and 1 Ag at 2.90 Å"}, "shortest_distances_of_other_pairs_Å": {"Ag–Ag": 3.76, "Pb–Au": 3.89}, "lowest_mixture_of_other_formulas": [{"formula": "Ag3Cl5", "space_group": "C2/m", "share_of_atoms": 0.333, "formation_energy_eV_per_atom": -0.621, "structure_is_by_analogy": true}, {"formula": "AgAuCl4", "space_group": "C2/c", "share_of_atoms": 0.25, "formation_energy_eV_per_atom": -0.574, "structure_is_from": "the Materials Project"}, {"formula": "PbAu2Cl8", "space_group": "I422", "share_of_atoms": 0.229, "formation_energy_eV_per_atom": -0.746, "structure_is_from": "OQMD"}, {"formula": "PbCl2", "space_group": "Pnma", "share_of_atoms": 0.188, "formation_energy_eV_per_atom": -1.464, "structure_is_from": "the Materials Project"}], "energy_above_that_mixture_meV_per_atom": 86}, "notes_on_the_results": {"notes": ["The values with spin–orbit coupling rest on a further run, with no atom moved and the spins started along c. All the others leave it out. In our tests on four compounds of Pb, formation energies lay 0.12 eV per atom below measured enthalpies on average without the coupling, and 0.03 below with it. The coupling's change in the states at the Fermi level is only rough, above all near a band's edge, since its tetrahedra aren't corrected for the bands' curvature. The states vary steeply with energy near the Fermi level, so their average can be far from the density at that level itself.", "Through its 6 Cl, Ag shares edges with 2 Ag, and corners with 4 Pb and 4 Au. Through its 6 Cl, Pb shares edges with 2 Au, and corners with 8 Ag. Through its 6 Cl, Au shares edges with 2 Pb, and corners with 8 Ag.", "The crystal's strongest bonds, judged by their lengths, formed layers before its relaxation, and now form a three-dimensional network. A bond that joins them, Ag–Cl, has shortened from 3.28 to 2.90 Å.", "The magnetic order is undecided, since the lowest states are too close to rank with confidence."]}, "run_times": {"relaxation_and_ground_state": ["The learned potential PET-MAD, first guess at the structure, which DFT may not use (12 atoms): 10 s on 4 vCPUs (Intel Xeon).", "r²SCAN+rVV10 single point, 2 runs (12 atoms): 14 s (60 k-points, light settings) and 19 s (36 k-points, spin-polarised) on 4 vCPUs (Intel Xeon).", "r²SCAN+rVV10 single point, 26 runs (spin-polarised): from 8 s (12 atoms, 60 k-points, light settings) to 58 s (24 atoms, 160 k-points) on 16 vCPUs (Intel Xeon), summing to 8.4 min.", "r²SCAN+rVV10 relaxation (12 atoms, 108 k-points, spin-polarised, 9 steps): 51 s on 16 vCPUs (Intel Xeon).", "r²SCAN+rVV10 single point with band energies, 3 runs (12 atoms, 320 k-points, spin-polarised): from 46 s (bands at 59 k-points) to 54 s (bands at 232 k-points) on 16 vCPUs (Intel Xeon), summing to 2.5 min.", "r²SCAN+rVV10 single point with density of states (12 atoms, 60 k-points, 480-point k-mesh for the density of states, spin-polarised): 31 s on 16 vCPUs (Intel Xeon).", "r²SCAN+rVV10+SOC single point with density of states (12 atoms, 60 k-points, 480-point k-mesh for the density of states): 87 s on 16 vCPUs (Intel Xeon).", "Together these used 3.7 vCPU-hours."]}}